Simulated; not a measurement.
{"fragment": "Cu(hfac)", "formula": "CuC5HO2F6", "abbreviations": {"hfac": "hexafluoroacetylacetonate, C5HO2F6"}, "face": "η₂-CuAl(001)", "about": "Part of a network of reactions for the thermal atomic layer deposition of CuAl on itself. The slab was cut from the crystal at rev-vdW-DF2's lattice (a = 12.064, b = 4.085, c = 6.914 Å), and is 11.3 Å thick, with its lowest 70% of atoms held and Al and Cu outermost. That cell is monoclinic, with β = 124.9°. In rev-vdW-DF2 it had the lowest surface energy of 43 endings of 6 low-index faces that aren't polar, each in its smallest cell, at chemical potentials midway between those of the film's equilibria with its two neighbouring solids. In rev-vdW-DF2's tests of this slab with Cl, CO and an adatom, a finer k-mesh than the energies' moved an energy of adsorption by up to 0.02 eV (1.6%), a wider cell (where the site was the same) by 0.01 eV (1.1%), and more held layers by 0.05 eV (3.6%), where the percentages are of those energies' mean size. The film is taken to be this form of the crystal, though it may grow in another, or be amorphous.", "method": "Plane-wave PAW DFT. rev-vdW-DF2 made the structures and vibrations, from starts that learned potentials proposed, and r²SCAN+rVV10, optB88-vdW and RPBE are single points on those structures. optB88-vdW is close kin to rev-vdW-DF2, so their agreement shows little, and RPBE has no dispersion, so it binds large fragments too weakly. A star marks what is adsorbed. Each fragment is alone in its cell on a clean face, where a film that grows is crowded and rough. Energies are electronic, with no zero-point energy unless they say so. The slab is Al72Cu66, with its lowest 96 atoms held, in a cell of 1.48 nm² by 30 Å, with a dipole correction. Its k-mesh is 2×2 shifted for structures and 3×3 shifted for energies, which are extrapolated from a Gaussian smearing of 0.2 eV. Each energy had a search for lower electronic states. rev-vdW-DF2's also tested for a magnet, and the other methods have spin only where it found one. Free molecules and solids were relaxed in rev-vdW-DF2 too, in cells and meshes of their own, and each method has one cutoff for them and the slab. Atoms count as bonded within 1.22 times the sum of their covalent radii plus 0.1 Å, and hollows of different stacking aren't told apart. Wavenumbers are with the slab held still, so by the reduced mass the stretch of a bond to one of its atoms is too low, by up to about half where that atom is much the lighter.", "search": "The learned potential PET-MAD relaxed 112 starts, which were made by docking it at random sites. It then tried 96 changes to the lowest. Another learned potential relaxed 144 more starts. DFT relaxed 4 of the proposed structures.", "known_errors": ["Against 9 binding energies of H, O and small molecules on Ru, Rh and Ir, derived from measurements, the mean absolute error was 0.33 eV (29% of the mean size) in rev-vdW-DF2, 0.49 (43%) in r²SCAN+rVV10, 0.33 (29%) in optB88-vdW and 0.29 (25%) in RPBE. In rev-vdW-DF2, all of them were too strong. RPBE's error is mostly that of NH₃ and two alkanes, which it binds too weakly or not at all. In rev-vdW-DF2, 7 differences between them of over 0.2 eV (0.61 on average) were 25% off, and 100% had the right sign. So rev-vdW-DF2 missed our pass mark (0.2 eV and 25%, with differences under 50% off and 85% right in sign). Trends between faces are barely tested. No measured case had a halogen, a precursor or a large ligand, or was on Mo or a compound.", "In all 26 whole reactions that were checked against tabulated enthalpies (of metal halides, carbonyls and RuO₄), all four methods put the way from the gaseous precursor to the film too far uphill, by a mean 1.6 to 1.9 eV a molecule (47% to 57% of the mean size). Their spread doesn't show this error, and how it's shared among the steps is unknown.", "A random 75 early fragments were searched again, about three times as hard and from another seed. In rev-vdW-DF2 that found a state over 0.1 eV lower (3% of a mean formation energy) in 6 of them, by at most 0.8 eV. The larger ones among them had had about 50 to 65 starts on PET-MAD, where later ones have 112."], "first_starts_that_became_something_else_on_PET-MAD": {"Cu(CF2C(O)CHC(CF3)O)* + F*": 21, "Cu* + hfac*": 2, "Cu(CF2C(O)CHC(CF2)O)* + 2 F*": 2, "Cu* + CF2C(O)CHC(CF3)O* + F*": 1, "others": 1}, "formation_energy_eV": {"reaction": "Cu(solid) + 2 H2O(g) + 5 CH4(g) + 6 HF(g) → Cu(hfac)* + 14.5 H2(g)", "rev-vdW-DF2": 7.13, "r²SCAN+rVV10": 7.76, "optB88-vdW": 6.56, "RPBE": 10.12, "range": "3.56 eV, 45% of their mean size (1.20 eV without RPBE)", "signs": "agree"}, "in_rev-vdW-DF2": {"bonded": "Cu to 3 Al and 2 Cu; O to 1 Al (×2); C to 1 Al", "bonds_to_the_slab_Å": {"Cu1–Cu(s)": [2.46, 2.58], "Cu1–Al(s)": [2.49, 2.56, 2.79], "O2–Al(s)": [1.78], "C3–Al(s)": [2.18], "O7–Al(s)": [1.85]}, "own_bonds_Å": {"O2–C3": 1.43, "C3–C4": 1.48, "C4–C6": 1.35, "Cu1–O7": 2.05, "C6–O7": 1.37, "C6–C8": 1.51, "C8–F9": 1.37, "C8–F10": 1.35, "C8–F11": 1.36, "C3–C12": 1.53, "C12–F13": 1.36, "C12–F14": 1.35, "C12–F15": 1.37}, "bader_charge_e": -2.39, "bader_charges_e": {"Cu1": 0.01, "O2": -1.29, "C3": 0.05, "C4": -0.02, "C6": 0.52, "O7": -1.31, "C8": 1.71, "F9": -0.65, "F10": -0.63, "F11": -0.62, "C12": 1.68, "F13": -0.64, "F14": -0.62, "F15": -0.67}, "work_function_eV": {"clean": 4.1, "with_it": 4.8}, "d_band_centre_of_the_bonded_atoms_when_clean_eV": -3.58, "largest_move_of_a_slab_atom_Å": 0.59, "poses_and_their_eV_above_it_on_the_structures_mesh": [["Cu to 3 Al and 2 Cu; O to 1 Al (×2); C to 1 Al", 0.0], ["Cu to 3 Al and 2 Cu; O to 1 Al (×2); C to 1 Al", 0.03], ["Cu to 3 Al and 2 Cu; O to 1 Al (×2); C to 1 Al and 1 Cu", 0.41]], "structure_Å": "Cu1 0.00 0.00 1.36; O2 -0.89 2.06 1.71; C3 -2.22 2.44 2.06; C4 -2.95 1.36 2.76; H5 -3.72 1.68 3.47; C6 -2.74 0.03 2.69; O7 -1.88 -0.65 1.87; C8 -3.45 -0.92 3.63; F9 -4.14 -1.89 2.95; F10 -4.33 -0.30 4.44; F11 -2.56 -1.58 4.42; C12 -2.13 3.63 3.02; F13 -3.36 4.08 3.37; F14 -1.47 3.34 4.18; F15 -1.46 4.70 2.48; Cu(s) -0.13 -0.05 -1.21; Al(s) -2.34 -0.84 0.09; Cu(s) 1.95 0.68 0.03; Al(s) 1.26 -1.75 0.11; Al(s) -0.11 2.24 0.12; Al(s) -3.38 2.96 0.29"}, "run_times": ["a search for a fragment's poses with the learned potential PET-MAD (153 atoms): 1,707 s on 16 vCPUs (Intel Xeon).", "relaxations with a learned potential, and not DFT (153 atoms): 45 s on one shared H100.", "rev-vdW-DF2 relaxation of a slab, 5 runs (138 to 153 atoms): 83 to 1,214 s each on 16 vCPUs (AMD EPYC, Intel Xeon).", "rev-vdW-DF2 single point on a slab, with a search for lower electronic states, 2 runs (138 atoms): 58 to 892 s each on 16 vCPUs (AMD EPYC, Intel Xeon).", "r²SCAN+rVV10 single point on a slab, with a search for lower electronic states, 2 runs (138 to 153 atoms): 311 to 671 s each on 16 vCPUs (AMD EPYC, Intel Xeon).", "optB88-vdW single point on a slab, with a search for lower electronic states, 2 runs (138 to 153 atoms): 233 to 238 s each on 16 vCPUs (Intel Xeon).", "RPBE single point on a slab, with a search for lower electronic states, 2 runs (138 to 153 atoms): 129 to 166 s each on 16 vCPUs (Intel Xeon).", "a run of the DFT code that needed more memory (153 atoms): 1,113 s on 16 vCPUs (AMD EPYC).", "rev-vdW-DF2 single point on a slab, with a search for lower electronic states (153 atoms): 693 s on 32 vCPUs (AMD EPYC).", "rev-vdW-DF2 force constants of an adsorbate by finite differences in the DFT code, 3 runs (153 atoms): 1,184 to 3,493 s each on 16 vCPUs (AMD EPYC, Intel Xeon)."]}